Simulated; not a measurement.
{"formula": "K3CeSb2O6", "space_group": "P-3m1", "property": "effective masses", "method": {"name": "r²SCAN+U without spin–orbit coupling or phonons, as the bare bands' conductivity masses, averaged over each edge's carriers at 300 K", "program": "The DFT code and BoltzTraP2 26.3.1"}, "notes": ["A carrier's mass is the harmonic mean over directions.", "The distance to the next band is the least at one k-point, among the states within 0.1 eV of the edge.", "A density-of-states mass is that of one band with both spins which would hold as many carriers.", "Spin–orbit coupling on its heavy atoms can change the masses markedly.", "The moments are held in their order, which a real crystal may have lost at 300 K. Another order, even of nearly the same energy, can halve or double a heavy mass.", "Values are capped at 50 mₑ. A heavier mass is only rough, and the interpolation's noise can make it far too light.", "These masses can depend strongly on the U, and with the same U two codes differed by a quarter in one of our tests. Real carriers in such a crystal may hop as small polarons, which are left out.", "The remaining notes are on the crystal's structure and ground state.", "In our tests on UO₂, CeO₂ and CeF₃, the gap in r²SCAN+U was about 1 to 3 eV too narrow (against the measured gaps in Chen and Kaltsoyannis, J. Phys. Chem. C 126, 11426, 2022; Lukens et al., Chemical Science, 2023; and Itoh et al., Journal of Luminescence, 2009).", "r²SCAN+U can choose the wrong magnetic order, or give one to a crystal that really has none."], "caution": "Some of these results are doubtful; see the notes after them.", "structure": {"cell": {"a": 6.185, "c": 7.156}, "sites": [["K", "1a", 0, 0, 0], ["K", "2d", "1/3", "2/3", 0.359], ["Ce", "1b", 0, 0, 0.5], ["Sb", "2d", "1/3", "2/3", 0.8326], ["O", "6i", 0.1765, 0.8235, 0.6988]], "relaxed_in": "r²SCAN+U (U = 1 eV on Ce)", "starting_structure": "a guess, made by putting other elements into another crystal's structure, and relaxing or resizing it with learned potentials"}, "values": {"electron_mass_mₑ": 1.1, "electron_masses_by_direction_mₑ": {"in the ab plane": 0.85, "along c": 2.2}, "electron_density_of_states_mass_mₑ": 1.5, "effective_density_of_conduction_states_at_300_K_per_cm3": 4.4e+19, "conduction_bottom_at": "K", "distance_to_the_next_conduction_band_of_its_spin_eV": 0.88, "distance_to_the_conduction_bottom_of_the_other_spin_eV": 0.01, "hole_mass_mₑ": "over 50", "hole_masses_by_direction_mₑ": {"in the ab plane": "over 50", "along c": "over 50"}, "hole_density_of_states_mass_mₑ": 26, "effective_density_of_valence_states_at_300_K_per_cm3": 3.3e+21, "valence_top_at": "K", "distance_to_the_next_valence_band_of_its_spin_eV": 2.55, "distance_to_the_valence_top_of_the_other_spin_eV": 2.52}, "ground_state": {"method": "r²SCAN+U", "program": "dft", "energy_above_hull_meV_per_atom": 0, "magnetic_order": "ferromagnetic", "kind_of_order_is_decided_in_this_method": false}, "notes_on_the_results": {"notes": ["Holes, whose edge lies at K: 1800 mₑ in the ab plane and 560 along c, with a harmonic mean of 1000. Their density-of-states mass, that of one band with both spins which would hold as many carriers as all their valleys do, is 25.7 mₑ. At the edge's own wavevector, the next band of its spin lies 2.93 eV lower. Among the states within 0.1 eV of the edge, that vertical distance falls to about 2.55 eV. The other spin's edge lies about 2.52 eV lower.", "The gap of these bands, 0.86 eV, is well under HSE06's, 2.30, so their edges may be other states than the real ones, or have other shapes.", "The conduction band may be cerium's 4f, which r²SCAN misplaces.", "The remaining notes are on the crystal's structure and ground state.", "The magnetic order is undecided, since the lowest states are too close to rank with confidence."], "on_the_method": {"known_error": "We have no test on magnets or on bands as narrow as its holes', whose masses depend strongly on the functional and the U, and whose real carriers often hop as small polarons."}}, "run_times": {"this_property": ["r²SCAN+U single point with band energies, 5 runs (12 atoms, 6×6×6 k-mesh, spin-polarised): from 22 s (bands at 38 k-points) to 52 s (bands at 320 k-points) on 16 vCPUs, summing to 3.0 min.", "BoltzTraP2, band interpolation and Boltzmann transport (12 atoms, 5 bands, 363 irreducible k-points): 5 s on 4 vCPUs (AMD EPYC).", "Together these used 49 vCPU-minutes."]}}